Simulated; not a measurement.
{"film": "amorphous Ga–Zn oxide (Ga:Zn = 2:1)", "defect": "an oxygen vacancy", "method": "Plane-wave PAW DFT in VASP 6.6.1, with the potentials In_d, Ga_d_GW, Zn, O and H, at 450 eV, in a periodic amorphous cell of about 72 metal atoms, made self-consistent at the one k-point (¼, ¼, ¼). Each run begins with a rough one in PBEsol, which in a charged cell gives a BRMIX warning, as it starts from neutral atoms. Every run is a single point at a structure that r²SCAN relaxed in our DFT code, in a cell that a learned potential had quenched. A defect's structure is a minimum from a search about one site. It needn't be the lowest there, nor its charge the stable one. The cell has one defect for about 100 O, and a uniform background cancels any charge. Its O are matched to the perfect film's by the least movement, which also names any vacant site, and a distance from the defect is from the nearest of that site and its H. r²SCAN and LAK are meta-GGAs, and HSE06 is a screened hybrid. A shift is a core electron's binding energy, as XPS sees it, less its element's mean in the perfect cell. An initial-state shift has no hole, and is that of the depth of r²SCAN's 1s level, for the metals too. A shift with the hole comes from the cost in total energy of taking an electron from one atom's O 1s, In 3d, Ga 2p or Zn 2p shell and out of the cell, while the valence electrons relax, without spin, and the atoms and the other core electrons are held. That cost less the 1s level's depth is set against its mean over eight O, or two atoms of that metal, drawn at random from the perfect cell, and the difference is added to the initial-state shift. A defect's cell is aligned with the perfect one on the levels of the half of the atoms that lie furthest from the defect. The atoms described are any hydroxyl's O, the nearest metal to any H on metal and, where electrons are trapped, the nearby metal or pair of metals whose spheres gain most s electrons in r²SCAN. Beside an H, those must also match the metals that hold the electrons in our DFT code. If that leaves no O or no metal, the most changed one is added, which is that within 4 Å whose 1s level the defect moves most, up or down. In, Ga and Zn count as bonded to O within 2.65, 2.35 and 2.5 Å, and to H within 2.45, 2.2 and 2.25, and H to O within 1.3.", "film's_making": "The film is modelled by 8 cubic, periodic and stoichiometric cells of 168 atoms, with no surface and no hydrogen of their own. A learned potential cooled each from a melt, at 10 K/ps from 1,900 to 700 K, at no pressure. r²SCAN relaxed the cells to zero pressure, though a cube keeps a shear stress of about 1 GPa, and aged them: it put a vacancy (neutral, and +2) or a proton at each O, or a hydride beside each metal atom, relaxed, undid that and relaxed again, and kept any form that was over 0.04 eV lower with no O–O or metal–metal bond. A wider search can still find lower ones. A sputtered or ALD film isn't made so, and its structure may differ.", "known_errors": "An initial-state shift can have the wrong sign beside a defect: in our first 450 or so defects, r²SCAN's hole added 0.4 to 1.0 eV at a hydroxyl, and took 0.3 to 1.0 eV from a metal with trapped electrons, 0.2 ± 0.1 from a hydride's metal and 0.1 ± 0.2 from an O beside a vacancy. Beside a charged defect that was alone, with no free carriers, the shifts would be roughly 0.2 eV higher for each positive charge and lower for each negative one, which can be 100% of them, and that isn't added. The few drawn atoms leave the zero of the shifts with a hole unsure by about 0.04 eV, or 8% of a shift of 0.5 eV. In five defects' cells, a cutoff of 600 eV or four k-points moved r²SCAN's shifts by at most 0.01 eV, or 2% of their mean size. Between gases, such shifts were within about 5% of those of PySCF with all electrons, though each metal had only two or three gases. No larger cell was tried, and no second code has repeated a film.", "lab_check": "Against hydroxyls' measured O 1s shifts in eight crystalline hydroxides and oxyhydroxides, r²SCAN's were 14% (0.16 eV) off on average, mostly too small, which passes our bar of 25%. LAK's and HSE06's were 12% off. In amorphous InGaZnO₄, ZnGa₂O₄ and ZnAl₂O₄, seven separations of O 1s from a metal's line, less the same in that metal's own oxide, were 92% (0.23 eV) off in r²SCAN, which misses that bar, though the sources themselves scatter by 0.1 to 0.3 eV. The shifts of metal–metal bonds in GaSe and InSe had the right sign and were 33% too small, but are too few for a test. No shift at a vacancy or a hydride was checked.", "series": "XPS shifts: oxygen vacancies in amorphous Ga–Zn oxide (Ga:Zn = 2:1)", "cell": {"name": "cell 4, site 160", "atoms_with_no_defect": "Ga48 Zn24 O96", "side_Å": 12.8, "film's_density_g/cm³": 5.08}, "charge": "+2", "metals_about_the_vacant_site_in_the_perfect_film": "Ga2Zn", "atoms_within_4_Å_of_the_defect_or_described_below,_by_their_numbers_in_this_cell,_xyz_in_Å": "the vacant site: 0.00 0.00 0.00; Zn 52: -2.16 -0.39 0.10; O 149: -0.61 0.51 -2.06; Ga 5: 0.37 1.98 -1.75; O 101: -1.84 -0.71 1.97; O 157: 0.37 -2.56 1.04; O 142: -0.18 2.80 -0.15; O 110: 2.83 -0.78 0.86; O 158: 2.17 1.49 -1.58; O 122: -2.73 1.33 -0.52; O 79: -2.35 -2.07 -0.75; Ga 38: 1.82 -1.91 1.90; Ga 15: 1.09 3.06 1.27; O 127: 0.68 2.08 2.75; Zn 53: -1.27 -2.56 2.06; Ga 23: -2.07 2.90 0.17; O 97: 1.12 -0.95 3.30; Ga 29: -0.25 -0.02 -3.74; Ga 33: -1.50 -2.69 -2.21; Ga 28: 0.79 -3.73 -0.26; Zn 64: 3.49 -1.65 -0.90", "atoms": [{"line": "O 1s of atom 157", "is": "the most changed O within 4 Å", "neighbours_(and_how_many_O_each_metal_has)": "Ga at 1.80 Å (4 O), Ga at 1.81 Å (4 O), Zn at 1.94 Å (4 O)", "from_the_defect_Å": 2.79, "in_the_perfect_film": "Ga at 1.79 Å (4 O), Ga at 1.83 Å (4 O), Zn at 1.96 Å (4 O)", "moved_from_there_Å": 0.15, "initial-state_shift_in_r²SCAN_eV": 0.15, "of_which_the_change_from_the_perfect_film_eV": 0.39, "shift_with_the_hole_eV": {"r²SCAN": 0.39, "LAK": 0.39, "HSE06": 0.4}}, {"line": "Zn 2p of atom 52", "is": "the most changed metal within 4 Å", "neighbours": "O at 1.89, 1.91 and 1.92 Å; nearest metal Zn at 3.05 Å", "from_the_defect_Å": 2.2, "in_the_perfect_film": "O at 1.93, 1.93, 1.96 and 2.05 Å; nearest metal Zn at 3.01 Å", "moved_from_there_Å": 0.19, "initial-state_shift_in_r²SCAN_eV": 0.16, "of_which_the_change_from_the_perfect_film_eV": 0.79, "shift_with_the_hole_eV": {"r²SCAN": 0.25, "LAK": 0.22, "HSE06": 0.29}}], "other_atoms_within_4_Å": {"columns": "the atom (and its neighbours), its distance from the defect in Å, its initial-state shift in r²SCAN, and the change in that from the perfect film, in eV", "rows": ["O 149 (Ga2) 2.21 -0.72 -0.06", "Ga 5 (4 O) 2.67 -0.09 -0.02", "O 101 (GaZn2) 2.78 -0.37 0.38", "O 142 (Ga3) 2.81 1.03 0.39", "O 110 (Ga2Zn) 3.06 0.18 0.15", "O 158 (Ga3) 3.07 0.30 -0.27", "O 122 (Ga2Zn) 3.08 0.32 0.20", "O 79 (GaZn2) 3.22 -0.40 0.38", "Ga 38 (4 O) 3.25 0.44 0.54", "Ga 15 (4 O) 3.49 0.51 0.36", "O 127 (Ga2Zn) 3.51 0.56 0.28", "Zn 53 (4 O) 3.52 -0.26 0.12", "Ga 23 (4 O) 3.56 0.54 0.17", "O 97 (Ga3) 3.61 0.35 0.27", "Ga 29 (4 O) 3.75 -0.29 -0.09", "Ga 33 (4 O) 3.79 0.07 0.45", "Ga 28 (4 O) 3.82 -0.33 0.01", "Zn 64 (4 O) 3.96 -0.01 -0.06"]}, "initial-state_shifts_in_r²SCAN_of_the_cell's_95_O": {"mean_change_from_the_perfect_film_of_the_10_within_4_Å_eV": 0.21, "greatest_eV": {"here": 1.23, "at_the_same_sites_in_the_perfect_film": 1.01}, "number_over_+0.8_eV": {"here": 6, "at_the_same_sites_in_the_perfect_film": 1}}, "rough_addition_to_the_shifts_beside_the_defect_if_it_were_alone,_with_no_background_or_free_carriers,_as_a_point_charge_in_the_film's_calculated_static_permittivity_eV": 0.5, "mean_seconds_for_one_hole_on_16_vCPUs,_with_the_last_two_starting_from_r²SCAN's_orbitals": {"the start in PBEsol": 268, "r²SCAN": 347, "LAK": 377, "HSE06": 2878}, "run_times": ["r²SCAN ground state, with core levels and field gradients, in VASP, 2 runs (167 to 168 atoms): 494 to 762 s each on 16 vCPUs (AMD EPYC, Intel Xeon).", "single points with a core hole in r²SCAN, then LAK, then HSE06, in VASP, 2 runs (167 atoms): 3,499 to 4,246 s each on 16 vCPUs (AMD EPYC).", "LAK ground state, with core levels and field gradients, in VASP (167 atoms): 608 s on 16 vCPUs (AMD EPYC).", "HSE06 ground state, with core levels and field gradients, in VASP (167 atoms): 3,163 s on 16 vCPUs (AMD EPYC)."]}